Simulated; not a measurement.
{"formula": "La2MgCoAl", "space_group": "P4/mmm", "property": "optical response and colour of a metal", "method": {"name": "r²SCAN", "program": "dft", "known_error": "In our tests on 21 metals, its reflectance near 633 nm missed the measured one by 4 percentage points in the median, but by 19 to 28 in copper, TiN and AuAl₂, and in an earlier test by 38 in VN."}, "notes": ["The spectrum is that of independent particles, without local fields or spin–orbit coupling. The free electrons' damping isn't calculated, but taken as 0.1 eV. The transitions between bands are smeared by 0.1 eV, and their lifetimes, which would smooth peaks and dips, are left out.", "A reflectance is a flat surface's at normal incidence, and the colour is that of its mirror reflection in daylight. They and ε are means over polarisations. The film is free-standing and has that mean ε, and the sunlight is AM1.5G. The sphere is far smaller than the wavelength, and a value for a range is a mean over photon energy.", "These are the figures of the magnetic order that is given, and can change much with that order. The plasma energy and colour can be far off if the moments are false. r²SCAN misplaces the f levels of La, so the transitions from or to them are unreliable.", "The lowest plasmon is taken as the first energy at which ε₁ rises through zero with an ε₂ under 2, or under 5 if that zero is sharp. The strongest peak of energy loss can lie far higher. Over 8 eV ε₁ often grazes zero, so the plasmon can be many eV wide, and another zero could have counted. Its energy hasn't been tested against measurement.", "The remaining notes are on the crystal's structure and ground state.", "r²SCAN puts the magnetic metals Cr, Fe and Co too low in energy beside many of their compounds, so one that has been made can seem unstable, most of all where that element is among its competing phases."], "caution": "The crystal's structure or ground state is in some doubt; see the notes after the results.", "values": {"unscreened_plasma_energy_of_free_electrons_eV": 3.43, "polarisation_of_plasmon_and_onset": "none, as they are those of the mean ε", "lowest_plasmon_eV": 11.52, "interband_onset_eV": null, "reflectance_percent": {"450 nm": 55, "550 nm": 57, "633 nm": 58, "650 nm": 60}, "permittivity_at_633_nm": {"ε1": -6.1, "ε2": 15}, "interband_ε2": {"0.5 eV": 73, "0.75 eV": 60, "1 eV": 39, "1.25 eV": 36, "1.5 eV": 25, "2 eV": 14, "3 eV": 9.2, "5 eV": 5.2}, "plasmonic_quality_−ε1/ε2_at_633_nm": 0.42, "colour_CIELAB": {"L*": 80, "a*": -2, "b*": 2, "C*": 2}, "sunlight_absorbed_by_an_opaque_piece_percent": 37, "daylight_through_a_10_nm_film_percent": 28, "width_of_hyperbolic_range_eV": 0.0, "absorption_of_a_small_sphere_in_water_um2_per_um3": {"400 to 700 nm": 22, "700 to 1350 nm": 5.1}, "mean_interband_ε2_from_800_to_2500_nm": 45}, "structure": {"cell": {"a": 5.301, "c": 4.728}, "sites": [["La", "2e", 0, 0.5, 0.5], ["Mg", "1a", 0, 0, 0], ["Co", "1d", 0.5, 0.5, 0.5], ["Al", "1c", 0.5, 0.5, 0]], "relaxed_in": "r²SCAN", "starting_structure": "a calculated one from the Alexandria database"}, "ground_state": {"method": "r²SCAN", "program": "dft", "energy_above_hull_meV_per_atom": 129, "magnetic_order": "ferromagnetic"}, "notes_on_the_results": {"notes": ["The free electrons' plasma energy is 3.43 eV (3.4 across c and 3.5 along c). With the transitions between bands, the lowest plasmon lies at 11.52 eV, where the mean ε₁ rises through zero and ε₂, with the free electrons' part, is 0.34.", "The mean ε₂ of the transitions between bands is already over 1 at 0.3 eV, the lowest energy that is looked at, so no onset is given. A clear window, in which it stays under 1 just above the plasmon, is looked for only where the plasmon lies under 5 eV.", "At 633 nm, depending on the polarisation, it reflects 61% across c and 52% along c, a contrast of 9 points.", "The absorption of a small sphere of it in water has no strong, clear peak between 0.5 and 5 eV, but rises to 95 μm² per μm³ by 5 eV. The sphere's plasmon needs ε₁ near −3.5 and a small ε₂.", "From 5.28 eV to 5.58 eV, ε₁ is negative for one polarisation and positive for another. But to count as hyperbolic it has to be larger in size than ε₂ in both, and no such range is 0.05 eV wide. Within that stretch it comes nearest at 5.40 eV, where ε is −3.0 + 5.5i across c and 0.30 + 4.1i along c.", "The remaining notes are on the crystal's structure and ground state.", "DFT often gives a metal weak moments that the real one lacks, so this one's may not be real."]}, "run_times": {"this_property": ["r²SCAN single point with independent-particle optics (5 atoms, 700 k-points, 175-point k-mesh for the optics, 94 bands, k·p interpolation between the k-points, spin-polarised): 2.1 min on 4 vCPUs (Intel Xeon)."]}}